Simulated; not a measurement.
{"formula": "Bi2Te3", "space_group": "R-3m", "property": "relaxed structure and ground state", "method": {"name": "AM05", "program": "VASP 6.6.1", "in_general": "The crystal is relaxed with density functional theory in VASP, a plane-wave PAW code, using AM05, a GGA functional, with spin. DFT starts from a learned potential's guess (PET-MAD or PET-OMat) where that lies near the starting structure, and from the starting structure too where the guess goes far. A few collinear magnetic orders are tried wherever a moment survives, and the relaxation keeps the starting symmetry unless such an order lowers it. All this is at 0 K, for perfectly ordered crystals, without zero-point energy, spin–orbit coupling, a Hubbard U or long-range dispersion forces. VASP gives the energies, forces and stresses, and our own optimiser moves the atoms and the cell, with the stress corrected for the finite cutoff.", "caveats": ["Spin–orbit coupling, which is left out, may narrow or close this gap. In our tests on 266 insulators with bismuth, pooled over methods from PBE and r²SCAN to hybrids and G₀W₀, it took 0.45 eV off the gap in the median, and up to 1.7."]}, "caution": "Some of these results are doubtful; see the notes after them.", "values": {"volume_Å3_per_atom": 50.43, "density_g_per_cm3": 5.27, "formation_energy_eV_per_atom": -0.219, "band_gap_eV": 0.94, "least_direct_gap_eV": 1.26, "magnetic_order": "none"}, "structure": {"cell": {"a": 4.368, "c": 45.776}, "sites": [["Bi", "6c", 0, 0, 0.3777], ["Te", "3a", 0, 0, 0], ["Te", "6c", 0, 0, 0.2516]], "relaxed_in": "AM05", "starting_structure": "a measured one from the Crystallography Open Database", "before_relaxation": {"space_group": "R-3m", "cell": {"a": 4.395, "c": 30.44}, "sites": [["Bi", "6c", 0, 0, 0.4005], ["Te", "3a", 0, 0, 0], ["Te", "6c", 0, 0, 0.2097]]}}, "measured": ["The calculation began from the structure of COD 9012064 (Feutelais et al., Materials Research Bulletin, 1993, doi:10.1016/0025-5408(93)90055-I)."], "notes_on_the_results": {"notes": ["Relaxed Bi₂Te₃: space group R-3m, 5 atoms in the primitive cell, 50.43 Å³ per atom, 5.27 g/cm³", "Neighbours: Bi has 6 Te (3 at 3.05 and 3 at 3.24 Å) [BiTe₆ octahedron, angles 85 to 92°]. Te1 has 6 Bi at 3.24 Å. Te2 has 3 Bi at 3.05 Å.", "The strongest bonds, judged by their lengths, form layers.", "DFT ends in this structure both from the starting structure and from a learned potential's guess.", "Formation energy: −0.219 eV per atom, from rhombohedral Bi (space group R-3m) and trigonal Te (space group P3_121).", "Magnetism: no moments survive from a start with parallel spins.", "Band gap (AM05): 0.94 eV, indirect, from a point near k = (0.08, 0.14, 1.44) to Γ. The least direct gap is 1.26 eV, at a point near k = (0, 0.09, 0.6). Spin–orbit coupling, which is left out, may narrow or close this gap. In our tests on 266 insulators with bismuth, pooled over methods from PBE and r²SCAN to hybrids and G₀W₀, it took 0.45 eV off the gap in the median, and up to 1.7. Here k is in the reciprocal axes of the conventional cell."], "on_the_method": {"caveats": ["Its layers, chains or molecules are all but unbound in this functional, so its volume probably depends on where the relaxation stopped."]}}, "run_times": {"this_calculation": ["VASP, AM05 single point, 2 runs (5 atoms, spin-polarised, light settings): 21 s (49 k-points) and 27 s (32 k-points) on 16 vCPUs (AMD EPYC).", "The learned potential PET-OMat, finite-difference Hessian to precondition DFT's relaxation, 7 runs (5 atoms): 7 to 9 s each on 4 vCPUs, summing to 58 s.", "VASP, AM05 relaxation, 7 runs (5 atoms): from 1.9 min (49 k-points, 4 steps) to 13 min (100 k-points, 3 steps) on 16 vCPUs, summing to 41 min.", "VASP, AM05 single point with band energies (5 atoms, 98 k-points, bands at 130 k-points): 5.6 min on 16 vCPUs (AMD EPYC).", "Together these used 13 vCPU-hours."]}}